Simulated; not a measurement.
{"formula": "YAlF6", "space_group": "Fm-3m", "property": "point defect", "of": {"defect": "interstitial F"}, "method": {"name": "HSE06 supercell at one k-point, with the atoms held where r²SCAN left them after a search in PBEsol, and corrected for its size", "program": "VASP 6.6.1, with our DFT code for the band gap and the permittivities, and pydefect 0.10.1 for the correction"}, "notes": ["Charges from +1 to −1 were calculated, in a supercell of 48 atoms whose images lie 9.7 Å apart. There, at one mean-value k-point, away from Γ, VASP relaxed nine defect structures with PBEsol, and then, with r²SCAN, the best at each charge that the defect held. A relaxation stops, often at its first step in the second functional, once it is predicted to gain under 4 meV more in the first or 8 meV in the second, and that gain is counted. One that runs out of steps may have up to 50 meV left. The size correction (after Kumagai and Oba) uses a static permittivity of 5.1.", "Each charge's spin was chosen at a k-point that splits degenerate levels, and in PBEsol unless another came close there, so a higher one may be the true one. Only its likeliest places were calculated, so a lower one may have been missed. Only the nearest neighbours are listed, so longer bonds may be left out.", "The remaining notes are on the crystal's structure and ground state.", "The gap of a halide in r²SCAN is typically 25 to 35% too narrow, by our tests."], "caution": "Some of these results are doubtful; see the notes after them.", "values": {"host_band_gap_eV": 9.56, "stable_charges": [1, 0, -1], "transition_levels": [{"charges": "+1/0", "above_valence_band_eV": 0.39, "below_conduction_band_eV": 9.17}, {"charges": "0/-1", "above_valence_band_eV": 2.94, "below_conduction_band_eV": 6.62}]}, "structure": {"cell": {"a": 7.949}, "sites": [["Y", "4a", 0, 0, 0], ["Al", "4b", 0.5, 0.5, 0.5], ["F", "24e", 0.273, 0, 0]], "relaxed_in": "r²SCAN", "starting_structure": "a calculated one from the Alexandria database"}, "ground_state": {"method": "r²SCAN", "program": "our DFT code", "energy_above_hull_meV_per_atom": 43, "magnetic_order": "none"}, "notes_on_the_results": {"notes": ["VASP then ran HSE06 on three of the defect's structures and on the perfect cell, with the atoms held. Those are the states that were stable in r²SCAN or might become so, and the hybrid hasn't tested any other charge. The valence-band top is the perfect cell's highest level, moved by r²SCAN's step from its k-point to the true top, and the gap of 9.6 eV is HSE06's by our DFT code.", "As the Fermi level rises through the gap, the defect's charge goes from +1 to 0, then −1. (+1/0) lies 0.39 eV above the valence-band top and 9.17 eV below the conduction-band bottom. (0/−1) lies 2.94 eV above the valence-band top and 6.62 eV below the conduction-band bottom.", "Counting from the valence-band top, the study from r²SCAN's energies, in the same gap, has (+1/0) at 0.75 eV; (0/−1) at 2.98 eV.", "At a charge of −1, it has 1 Y at 2.07 Å. At a charge of 0, with one unpaired electron and 71% of the atoms' spin on one F, it has 1 F at 1.97 Å and 1 Y at 2.39 Å. At a charge of +1, it has 2 F at 1.72 Å.", "At a charge of +1, HSE06 leaves a force of 0.8 eV/Å, net of any in the perfect cell, on an atom, so that state might gain up to some tenths of an eV by relaxing.", "In r²SCAN another spin lay about as low at a charge of +1. The hybrid wasn't run with that spin, so such a charge may be more stable than it seems here.", "In the study in r²SCAN, the last hole at a charge of +1 is bound hardly more deeply, if at all, than one that traps itself in the perfect crystal, which gains 1.68 eV with its self-interaction avoided. So it may belong or pass to the host, and that charge may not be stable. HSE06 often makes so wide a gap too narrow, by a few tenths of an eV or, in the widest, by over 2 eV, so levels may lie further from one edge or both than is given, and one just inside the true gap may be missed."], "on_the_method": {"known_error": "This sort of defect wasn't checked systematically, but donors' levels deeper than 0.1 eV were 0.3 eV from measured ones on average, and anion vacancies' 0.5 eV."}}, "run_times": {"this_property": ["Our DFT code, r²SCAN single point (8 atoms, 4×4×4 k-mesh): 6 s on 4 vCPUs (Intel Xeon).", "Our DFT code, HSE06 single point (8 atoms, 4×4×4 k-mesh): 13 s on 16 vCPUs (Intel Xeon).", "Our DFT code, r²SCAN single point with band energies (8 atoms, 5×5×5 k-mesh, bands at 4 k-points): 6 s on 4 vCPUs (Intel Xeon).", "Our DFT code, r²SCAN DFPT Γ-point phonons, permittivity and Born charges with their ground state (8 atoms, 4×4×4 k-mesh, further k-points of its own for the field's response): 30 s on 4 vCPUs (Intel Xeon).", "pydefect, finite-size charge corrections, 12 runs: 2 to 3 s each on 4 vCPUs (AMD EPYC), summing to 27 s.", "Its runs, timed or not, include those on the perfect crystal, and the semilocal search for the defect's structures."]}}